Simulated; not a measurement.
{"formula": "Sr2IrNbO6", "space_group": "C2/m", "property": "phonon spectrum", "method": {"name": "harmonic phonons by finite displacements in r²SCAN", "program": "Our DFT code for the forces and phonopy 4.13 for the dynamical matrices, with our own scripts for the force constants, their interpolation and the sums", "known_error": "In our tests of r²SCAN, 11 of 136 crystals with a measured structure had an imaginary mode, and in 7 crystals whose lowest mode was at 20i to 73i cm⁻¹, VASP's lay within 9 cm⁻¹ of it. Those tests had phonopy's usual interpolation, and not this one, which hasn't been tested against measurement. It's least sure for the softest sound waves, which it can make too stiff or too soft, above all in layers, chains or molecules."}, "notes": ["The force constants are from frozen waves at 6 distinct wavevectors, on a superlattice that is at least 11 Å across.", "The LO–TO splitting is from Born charges and ε∞ found by perturbation theory in our DFT code with r²SCAN.", "The zone's boundary is listed only where a wave doubles the cell.", "A negative frequency is an imaginary one.", "Wavevectors q are in the reciprocal axes of the conventional cell.", "The values leave out spin–orbit coupling.", "The remaining notes are on the crystal's structure and ground state.", "In our tests on compounds of Rh, Ir, Pd, Pt or Au with oxygen or a halogen, the gap in r²SCAN was typically 30 to 50% narrower than HSE06's, which may itself be too wide.", "With spin–orbit coupling a gap in r²SCAN is usually too narrow, so it needn't be nearer the real one than the gap without."], "caution": "Some of these results are doubtful; see the notes after them.", "structure": {"cell": {"a": 9.752, "b": 5.603, "c": 5.676, "beta": 125.58}, "sites": [["Sr", "4i", 0.2512, 0, 0.7482], ["Ir", "2a", 0, 0, 0], ["Nb", "2d", 0, 0.5, 0.5], ["O", "4i", 0.2538, 0, 0.1992], ["O", "8j", 0.0286, 0.2524, 0.2833]], "relaxed_in": "r²SCAN", "starting_structure": "a calculated one, made by putting other elements into a structure from the Materials Project or the Crystallography Open Database and relaxing it with the learned potential PET-OMat"}, "values": {"has_imaginary_modes": true, "most_imaginary_frequency_cm-1": -47, "most_imaginary_at": "q = (1, 0, 0)", "highest_frequency_cm-1": 816, "optical_frequencies_at_gamma_cm-1": [49, 75, 119, 124, 129, 132, 138, 142, 187, 264, 270, 273, 283, 286, 321, 351, 353, 360, 370, 385, 388, 589, 590, 603, 740, 743, 812], "frequencies_at_zone_boundary_cm-1": {"q = (1, 0, 0)": [-47, 83, 97, 108, 111, 121, 131, 131, 154, 158, 185, 218, 230, 265, 265, 309, 311, 325, 337, 348, 371, 376, 416, 428, 589, 591, 602, 742, 771, 811], "q = (0, 0, 1/2)": [81, 93, 96, 106, 113, 120, 143, 162, 164, 190, 192, 208, 220, 225, 252, 256, 307, 309, 326, 349, 374, 399, 424, 433, 655, 657, 716, 717, 782, 795], "q = (1, 0, 1/2)": [85, 91, 96, 102, 107, 126, 142, 163, 170, 189, 196, 196, 224, 225, 265, 280, 281, 295, 329, 354, 374, 395, 429, 431, 655, 657, 716, 716, 783, 795], "q = (1/2, 1/2, 1/2)": [85, 92, 97, 99, 99, 114, 125, 129, 160, 166, 208, 218, 242, 245, 246, 310, 320, 322, 335, 336, 370, 374, 408, 433, 590, 592, 599, 740, 775, 811], "q = (1/2, 1/2, 0)": [86, 96, 96, 106, 110, 130, 147, 163, 173, 183, 196, 212, 239, 258, 259, 268, 283, 288, 338, 351, 383, 388, 414, 419, 655, 659, 714, 722, 780, 794]}, "dispersion_cm-1": {"(ζ, 0, 0)": {"ζ = 0": [0, 0, 0, 49, 75, 119, 129, 132, 138, 142, 149, 187, 264, 272, 276, 283, 286, 333, 353, 358, 370, 385, 388, 407, 589, 603, 740, 743, 749, 812], "ζ = 1/2*": [-29, 59, 79, 114, 115, 120, 128, 133, 137, 160, 164, 223, 238, 240, 277, 284, 299, 318, 349, 358, 375, 389, 404, 417, 599, 611, 678, 747, 776, 815], "ζ = 1": [-47, 83, 97, 108, 111, 121, 131, 131, 154, 158, 185, 218, 230, 265, 265, 309, 311, 325, 337, 348, 371, 376, 416, 428, 589, 591, 602, 742, 771, 811]}, "(0, ζ, 0)": {"ζ = 0": [0, 0, 0, 49, 75, 124, 129, 132, 138, 142, 149, 187, 267, 270, 273, 286, 294, 321, 351, 360, 370, 385, 388, 401, 590, 603, 740, 743, 752, 812], "ζ = 1/2*": [71, 88, 97, 113, 114, 124, 138, 155, 164, 171, 199, 223, 237, 257, 267, 269, 289, 299, 332, 364, 373, 391, 407, 422, 609, 652, 701, 713, 775, 808], "ζ = 1": [-47, 83, 97, 108, 111, 121, 131, 131, 154, 158, 185, 218, 230, 265, 265, 309, 311, 325, 337, 348, 371, 376, 416, 428, 589, 591, 602, 742, 771, 811]}, "(0, 0, ζ)": {"ζ = 0": [0, 0, 0, 49, 75, 119, 128, 129, 132, 138, 157, 187, 264, 273, 277, 283, 286, 323, 351, 353, 370, 385, 388, 423, 589, 594, 740, 743, 754, 812], "ζ = 1/4*": [56, 60, 103, 108, 118, 119, 125, 132, 133, 144, 147, 200, 255, 260, 266, 279, 281, 318, 344, 351, 373, 394, 404, 430, 618, 620, 731, 733, 764, 807], "ζ = 1/2": [81, 93, 96, 106, 113, 120, 143, 162, 164, 190, 192, 208, 220, 225, 252, 256, 307, 309, 326, 349, 374, 399, 424, 433, 655, 657, 716, 717, 782, 795]}}, "density_of_states": {"bin_width_cm-1": 50, "percent_of_modes": [1, 9, 17, 9, 9, 11, 8, 10, 6, 0, 0, 1, 7, 2, 4, 3, 3], "percent_imaginary": 0.1}, "mean_frequency_cm-1": null, "zero_point_energy_meV_per_atom": null, "vibrational_entropy_J_per_K_mol_atoms": null, "isochoric_heat_capacity_J_per_K_mol_atoms": null}, "ground_state": {"method": "r²SCAN", "program": "our DFT code", "energy_above_hull_meV_per_atom": 4, "magnetic_order": "none"}, "notes_on_the_results": {"notes": ["For the interpolation, each force constant, apart from the dipoles' part, which is summed by Ewald's method, is shared among its pair's periodic images, with weights that fall as the seventh power of their distance, and the shares are then adjusted to meet Born and Huang's conditions of rotational invariance and zero stress. That leaves the modes at the superlattice's own wavevectors as they were calculated.", "There are imaginary modes at 1 of the 6 wavevectors that were calculated. The lowest calculated mode is 47i cm⁻¹ at the zone-boundary point q = (1, 0, 0). It has 64% of its kinetic energy on O and 36% on Sr. O moves furthest. So the crystal would distort at 0 K, unless zero-point motion prevents it. Heat can make such a structure stable, which harmonic phonons can't show.", "The optical frequencies at Γ are without the shift of the longitudinal modes, which takes none above the highest.", "The sums over the modes don't count as values, since they need every mode to be real. With every imaginary mode taken as a real one of the same size, the sums over the zone give a mean frequency of 325 cm⁻¹, a zero-point energy of 60.4 meV per atom, and at 298 K an entropy of 22.6 and a heat capacity of 19.8 J/(K·mol of atoms). The lowest gap in the spectrum runs from 436 to 589 cm⁻¹.", "The dispersion's lines are in the reciprocal axes of the conventional cell, and run from Γ up to the wave that doubles the primitive cell. A point with * is interpolated, which is least sure for the lowest branches, and can make a real mode imaginary, or an imaginary one real. At ζ = 0 the longitudinal modes have their shift for that direction."]}, "run_times": {"this_property": ["Our DFT code, r²SCAN single point, 23 runs (10 atoms, 6×6×6 k-mesh): 19 to 33 s each on 4 vCPUs (AMD EPYC), summing to 11 min.", "Our DFT code, r²SCAN single point, 62 runs (20 atoms, 108 k-points): 12 to 23 s each on 16 vCPUs (AMD EPYC), summing to 17 min.", "Our DFT code, r²SCAN DFPT permittivity and Born charges with their ground state (10 atoms, 5×5×5 k-mesh, further k-points of its own for the field's response): 36 s on 16 vCPUs (AMD EPYC).", "phonopy, phonon spectrum and thermal properties from given force constants (10 atoms): 4 s on 4 vCPUs (Intel Xeon).", "phonopy, phonon spectrum and thermal properties from given force constants (10 atoms): 34 s on 1 vCPU (Intel Xeon).", "phonopy, phonon density of states from given force constants (10 atoms): 14 s on 1 vCPU (Intel Xeon).", "phonopy, phonon dispersion from given force constants (10 atoms): 1 s on 1 vCPU (Intel Xeon).", "Together these used 5.6 vCPU-hours."]}}